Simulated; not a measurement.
{"formula": "ScVO4", "space_group": "I4_1/amd", "property": "a calculation that gave no result", "of": {"calculation": "a search for hops corrected by DFT", "settings": {"ion": "O", "by": "vacancy", "directions": 1}}, "method": {"name": "a search for hops corrected by DFT, for the crystal as relaxed in r²SCAN", "program": "UPET 0.3.1, and the DFT code"}, "notes": ["The remaining notes are on the crystal's structure and ground state.", "In our tests on thirteen oxides of pentavalent V, the gap in r²SCAN was from 13% narrower than the measured one to 30% wider, and more often wider."], "structure": {"origin_choice": 2, "cell": {"a": 6.78, "c": 6.118}, "sites": [["Sc", "4a", 0, 0.75, 0.125], ["V", "4b", 0, 0.25, 0.375], ["O", "16h", 0, 0.0571, 0.197]], "relaxed_in": "r²SCAN", "starting_structure": "a measured one from the Crystallography Open Database"}, "ground_state": {"method": "r²SCAN", "program": "dft", "energy_above_hull_meV_per_atom": 0, "magnetic_order": "none"}, "notes_on_the_results": {"notes": ["No barrier is given for O by vacancies, since what the learned potential takes for a saddle is, in DFT, lower than the place that it leads from, so the true saddle wasn't found. The search ran in the learned potential PET-MAD, in a supercell of 48 atoms that repeats every 9.1 Å, with the crystal's lattice held. The vacancy is made by removing O²⁻, against a uniform background charge. As the potential relaxes it in this supercell, without DFT, the vacancy can rest in several forms. The lowest turned up only along one of the paths, and is on a single site (1 atom of V has moved 1.1 Å). Another, which is 0.24 eV higher, is on a single site. Another, which is 0.32 eV higher, is split, with one O between two empty sites that lie 2.90 Å apart (that O has 1 V at 1.73 Å and 1 Sc at 2.11 Å). In r²SCAN, the form that turned up along a path is the lowest, and the split vacancy is 0.54 eV higher and the plain vacancy is 1.44 eV higher. Energies are counted from the vacancy's lowest form, and the potential's values, in the same supercell, are in brackets. Those, and the lengths of the hops, come from structures that the potential relaxed and DFT didn't. The vacancy's hops calculated in r²SCAN are one from the split vacancy to the plain vacancy, of 0.92 Å, with its saddle at 0.58 eV (0.32); one from the split vacancy to the plain vacancy, of 2.07 Å, at 1.43 eV (0.87). The potential's own energies, on structures that it relaxed and DFT didn't, give 0.87 eV in this supercell. Taken as they stand, DFT's give a path in all three directions at 1.44 eV. That figure fails a check, so it may be far off, and doesn't count as a value. The potential's own figures are also in doubt, since the vacancy's forms shift against each other by 0.20 eV between supercells of 48 and 288 atoms. Within one search, any second potential only recalculates the energies, with no atom moved, and its figures aren't given here."]}, "run_times": {"this_calculation": ["The learned potential PET-MAD, relaxations and nudged elastic bands for a vacancy's hops (47 atoms, at least 9 paths, minima and saddles relaxed again with 287 atoms): 8.4 min on 16 vCPUs (Intel Xeon).", "The learned potential PET-MAD, finite-difference Hessian to precondition DFT's steps, 5 runs (47 atoms): 36 to 42 s each on 4 vCPUs (AMD EPYC), summing to 3.3 min.", "r²SCAN single point, 32 runs (47 atoms, 1 k-point, charged cell): 11 to 41 s each on 4 vCPUs (AMD EPYC), summing to 9.6 min.", "Together these used 3.1 vCPU-hours."]}}